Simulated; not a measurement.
{"formula": "V4Mo3Fe", "space_group": "P4/mmm", "property": "magnetocrystalline anisotropy and orbital moments", "method": {"name": "r²SCAN with spin–orbit coupling, in the projected form, by second variation, summed by tetrahedra", "program": "dft", "known_error": "On 20 ferromagnetic metals in our tests, given their measured structures and orders, it had the measured easy direction for 16 and the anisotropy constant within a factor of two for 10, but another order can reverse its sign. r²SCAN has no unique form for spins that can tilt. On 60 random magnets with small cells, in the DFT code but with smearing, older PAW data and coarser k-meshes, the spin–orbit part in its multicollinear form, which we trust less, differed from the projected form's by a median of 21%, and had the other sign for 6. In the projected form, second variation came within 10% of self-consistent runs for 56 of the 58 of those that had both."}, "notes": ["The anisotropy is for 0 K, and includes the dipolar energy. We haven't tested the orbital moments against measurements.", "The remaining notes are on the crystal's structure and ground state.", "r²SCAN puts the magnetic metals Cr, Fe and Co too low in energy beside many of their compounds, so one that has been made can seem unstable, most of all where that element is among its competing phases.", "r²SCAN can give a metal moments that are too large, or that the real one lacks, and can choose the wrong order."], "caution": "The crystal's structure or ground state is in some doubt; see the notes after the results.", "values": {"anisotropy_constant_MJ_per_m3": -0.17, "anisotropy_energy_meV_per_magnetic_atom": -0.04, "easy_plane_at_right_angles_to": "c", "direction_is_clear_of_the_k_point_error": true, "orbital_moments_μB": {"spins along c": {"V1": -0.005, "V2": -0.024, "Mo2": -0.002, "Fe": 0.047}, "spins along a": {"V1": -0.004, "V2": -0.026, "Mo2": -0.003, "Fe": 0.05}}}, "structure": {"cell": {"a": 3.042, "c": 12.054}, "sites": [["V", "2g", 0, 0, 0.1278], ["V", "2g", 0, 0, 0.3798], ["Mo", "1c", 0.5, 0.5, 0], ["Mo", "2h", 0.5, 0.5, 0.2552], ["Fe", "1d", 0.5, 0.5, 0.5]], "relaxed_in": "r²SCAN", "starting_structure": "a calculated one from the Alexandria database"}, "ground_state": {"method": "r²SCAN", "program": "dft", "energy_above_hull_meV_per_atom": 23, "magnetic_order": "antiferromagnetic", "kind_of_order_is_decided_in_this_method": false}, "notes_on_the_results": {"notes": ["In the calculated order, spins are opposed in all of the Fe–V2 pairs at 2.59 Å and in none of the V2–V2 pairs at 2.90 Å. An element's sites are numbered as they come in the structure. The real crystal's pattern can be another.", "Spin–orbit coupling is added to the collinear state by second variation. In r²SCAN the spin moments within atomic spheres are V1 ±0.09, V2 ±0.98, Mo2 ±0.26, Fe ±2.47 μB. The magnetic atoms are taken to be those of V2 and Fe.", "The spins lie in the plane at right angles to c. Along c they cost 0.040 meV per magnetic atom more, so K = −0.173 MJ/m³, to within about 0.042 from the k-points and how they are summed.", "In meV per magnetic atom, the energy along a less that along c is made of −0.046 from spin–orbit coupling in second variation with smearing, +0.010 from removing the smearing and −0.005 from the dipolar fields between the atoms (without a sample's shape). Half the change in each element's spin–orbit energy is V +0.011, Mo −0.043, Fe −0.012. That splits what two elements cause together equally between them, and would add up to the first part if second order were exact.", "Orbital moments are means over a site's atoms, projected on orthogonalised (Löwdin) atomic orbitals, in second variation, and positive where parallel to the atom's spin.", "The dipolar part is summed over the spin density of the run without spin–orbit coupling. It leaves out each atom's field on itself, taking an atom to be all the points that lie nearest to it. With touching spheres as the atoms, it would be −0.0036 meV per magnetic atom, in place of −0.0045.", "In its projected form, r²SCAN sees the spin density only along the direction that is being tested, so a tilt of the spins away from that direction has no exchange field.", "The finest k-mesh has 1,296 points. The directions' energies are summed on it by tetrahedra, which have no smearing but converge more slowly with the k-mesh. The density, the spin and orbital moments and the elements' shares have a Gaussian smearing of 0.1 eV. The PAW data and the cutoff, of 561 eV, are the defaults of the DFT code.", "The remaining notes are on the crystal's structure and ground state.", "The magnetic order is undecided, since the lowest states are too close to rank with confidence."]}, "run_times": {"this_property": ["r²SCAN single point (16 atoms, 162 k-points, spin-polarised): 2.4 min on 4 vCPUs (Intel Xeon).", "NumPy and SciPy, dipolar sum over the spin density: 25 s on 4 vCPUs (Intel Xeon).", "r²SCAN single point with force-theorem magnetic anisotropy, continued from the converged state, 2 runs (16 atoms, 162 k-points, spin-polarised): 7.7 min and 22 min (1,296-point k-mesh for the non-self-consistent bands) on 4 vCPUs (Intel Xeon).", "Together these used 2.2 vCPU-hours."]}}